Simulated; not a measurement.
{"formula": "BaMgBe2(BO3)2F2", "space_group": "P-3c1", "property": "electric field gradients and quadrupole couplings", "method": {"name": "r²SCAN", "program": "dft", "known_error": "In our tests on 74 crystals, 83 quadrupole couplings of various elements lay typically 10% from the measured ones, and within 25% four times in five, though small ones can be far off."}, "notes": ["The gradients are for atoms at rest. Vzz is the tensor's principal value of largest size. A coupling is the size of eQVzz/h, for the isotope's tabulated quadrupole moment Q (Stone, IAEA, INDC(NDS)-0833, 2021).", "The remaining notes are on the crystal's structure and ground state.", "The gap in r²SCAN is typically 20 to 30% too narrow, by our tests."], "structure": {"cell": {"a": 4.589, "c": 15.375}, "sites": [["Ba", "2a", 0, 0, 0.25], ["Mg", "2b", 0, 0, 0], ["Be", "4d", "1/3", "2/3", 0.1118], ["B", "4d", "1/3", "2/3", 0.4144], ["O", "12g", 0.0265, 0.3733, 0.4147], ["F", "4d", "1/3", "2/3", 0.217]], "relaxed_in": "r²SCAN", "starting_structure": "a calculated one from the Open Quantum Materials Database"}, "values": {"sites": {"Ba": {"Vzz_1e21_V_per_m2": 8.04, "asymmetry": 0.0, "isotope": "137Ba", "quadrupole_coupling_size_MHz": 45.9, "highest_NQR_line_MHz": 23.0}, "Mg": {"Vzz_1e21_V_per_m2": -0.85, "asymmetry": 0.0, "isotope": "25Mg", "quadrupole_coupling_size_MHz": 4.11, "highest_NQR_line_MHz": 1.23}, "Be": {"Vzz_1e21_V_per_m2": 0.33, "asymmetry": 0.0, "isotope": "9Be", "quadrupole_coupling_size_MHz": 0.427, "highest_NQR_line_MHz": 0.214}, "B": {"Vzz_1e21_V_per_m2": 2.71, "asymmetry": 0.0, "Vzz_axis": "along c", "isotope": "11B", "quadrupole_coupling_size_MHz": 2.66, "highest_NQR_line_MHz": 1.33}, "O": {"Vzz_1e21_V_per_m2": 6.16, "asymmetry": 0.79, "isotope": "17O", "quadrupole_coupling_size_MHz": 3.81, "highest_NQR_line_MHz": 1.04}, "F": {"Vzz_1e21_V_per_m2": 4.72, "asymmetry": 0.0}}}, "ground_state": {"method": "r²SCAN", "program": "dft", "energy_above_hull_meV_per_atom": 0, "magnetic_order": "none"}, "notes_on_the_results": {"notes": ["By Löwdin's projections, B's p orbital along the axis of Vzz holds 0.52 electrons, and the two across it 0.64 each on average. These counts move charge from anions to cations, so they compare only between sites with like neighbours, and to about 0.03 electron. In our tests an imbalance of under 0.2 electron followed the gradient poorly."]}, "run_times": {"this_property": ["r²SCAN single point with electric field gradients (28 atoms, 192 k-points): 6 s on 16 vCPUs (Intel Xeon).", "r²SCAN single point (28 atoms, 192 k-points): 9 s on 16 vCPUs (Intel Xeon).", "Together these used 4.0 vCPU-minutes."]}}